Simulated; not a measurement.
{"material": "amorphous Zr₇₂Ti₁₈N₁₀", "nominal_atomic_percent": {"N": 10.0, "Ti": 18.0, "Zr": 72.0}, "how_its_cells_were_made": "The learned potential PET-MAD-S 1.6 cooled 6 melts of about 100 atoms (starting temperature 3200 to 3400 K) at 73 to 680 K/ps, with its pressure corrected to DFT's, to 45% of their starting temperature, and then to 300 K in a few ps. VASP, in r²SCAN at one k-point, without spin, then relaxed each glass's atoms and volume at 0 K. Springs keep nitrogen atoms from pairing while a cell is hot, so a real melt might lose that nitrogen as gas. So fast a quench leaves more disorder than a real glass has, and the composition may really crystallise or unmix.", "cell": "Number 3 of 6. One cell's values scatter about the glass's.", "atoms_in_the_cell": {"N": 10, "Ti": 18, "Zr": 72}, "structure": {"method": "A learned potential's quench, relaxed in r²SCAN by VASP.", "cubic_cell_side_angstrom": 12.694, "positions_angstrom": {"N": [[1.14, 0.22, 4.12], [9.19, 0.84, 9.96], [12.55, 1.36, 1.46], [9.38, 5.44, 5.85], [8.56, 4.47, 3.1], [5.75, 10.14, 6.24], [3.65, 1.05, 7.37], [0.16, 2.63, 9.08], [9.82, 11.78, 6.09], [4.94, 8.46, 3.44]], "Ti": [[1.75, 6.96, 7.77], [5.41, 1.01, 8.39], [4.42, 7.29, 8.49], [9.59, 10.16, 4.7], [10.49, 10.47, 7.5], [7.14, 5.29, 1.69], [1.73, 10.37, 7.1], [10.25, 10.77, 0.07], [11.14, 7.56, 3.54], [11.45, 5.75, 5.69], [10.76, 8.59, 11.06], [10.96, 5.58, 11.11], [5.86, 6.78, 4.24], [3.44, 7.08, 2.94], [0.04, 4.68, 8.97], [8.56, 6.21, 4.11], [10.44, 11.89, 10.27], [12.39, 0.47, 12.16]], "Zr": [[0.15, 2.11, 3.55], [5.96, 2.59, 0.84], [12.1, 9.01, 5.74], [1.37, 4.17, 5.91], [5.11, 12.38, 1.08], [1.43, 7.1, 5.04], [2.97, 5.39, 10.19], [9.78, 0.69, 7.68], [8.1, 11.43, 2.07], [10.17, 5.31, 1.83], [10.8, 2.35, 10.16], [11.9, 12.15, 5.31], [0.1, 0.37, 8.97], [1.86, 10.78, 4.52], [1.22, 8.46, 2.16], [4.03, 8.77, 5.69], [9.72, 4.44, 7.85], [9.36, 7.69, 6.49], [8.6, 2.55, 2.01], [2.67, 9.28, 9.72], [4.02, 5.54, 6.27], [11.57, 3.14, 0.53], [12.02, 2.57, 7.05], [5.19, 10.34, 8.47], [3.19, 7.6, 12.47], [9.12, 0.51, 4.59], [3.17, 3.96, 3.57], [4.52, 2.53, 5.99], [3.26, 0.9, 3.39], [7.5, 10.25, 12.12], [11.48, 7.28, 8.34], [8.92, 8.52, 2.07], [5.85, 8.12, 1.34], [5.5, 12.42, 10.97], [7.69, 11.97, 9.42], [2.42, 2.72, 8.4], [9.78, 3.56, 4.73], [7.2, 5.15, 6.42], [6.55, 9.75, 4.19], [5.87, 5.43, 11.63], [11.68, 7.58, 0.65], [1.14, 5.35, 0.18], [8.72, 9.19, 9.35], [8.44, 7.1, 12.29], [11.5, 10.22, 2.65], [5.57, 4.46, 8.77], [0.6, 10.18, 12.24], [12.55, 10.04, 9.36], [4.48, 11.98, 6.03], [6.5, 3.78, 3.91], [1.83, 0.85, 6.09], [6.66, 8.16, 7.0], [8.19, 6.29, 9.47], [4.3, 2.68, 11.03], [7.34, 2.03, 6.46], [3.78, 10.21, 2.61], [7.62, 2.39, 9.72], [2.93, 12.3, 8.88], [5.88, 8.31, 10.68], [0.59, 7.3, 10.65], [3.91, 10.22, 12.28], [6.27, 0.65, 3.67], [0.4, 5.31, 3.04], [8.58, 4.1, 12.0], [1.03, 12.18, 1.96], [2.53, 0.13, 11.91], [8.58, 0.6, 12.2], [7.64, 11.33, 6.57], [1.95, 2.42, 1.05], [10.69, 0.34, 1.97], [4.07, 5.02, 0.93], [1.08, 2.81, 11.03]]}}, "density": {"method": "The volume that VASP's r²SCAN gave after the learned potential's quench.", "known_error": "Against 31 measured amorphous metals it was 3% high on average, and its root-mean-square error in a change was 9%.", "g_per_cm3": 6.15}, "resistivity": {"method": "Calculated by the Kubo–Greenwood formula, in r²SCAN without spin, by our plane-wave PAW DFT code, at 500 eV on a shifted 3×3×3 mesh. The formula's delta function is broadened to a half-width of 0.1 eV at 1/e of its height. The conductivity is averaged over the axes. The structure is VASP's relaxed one, with no thermal motion, so the temperature enters only by the Fermi function. Spin–orbit coupling, localisation beyond the cell, and a real sample's impurities, voids and surfaces are left out.", "known_error": "It narrowly missed our bar on 93 measured amorphous metals with under 40% of Mn, Fe and Co. It was about 10% low on average, and the root-mean-square error of the logarithm was 26% (32% among films), against 53% for one constant. By a split made afterwards, the 71 that are based on transition metals give 21% against 28%, with 83% of clearly different pairs in the right order, where our bar is 85%. All ten that measure over 300 µΩ cm came out at 0.4 to 0.7 of that. Only one of the 93 held nitrogen, and none was a boride or phosphide of an early transition metal.", "cautions": ["Some of these results are doubtful; see the notes after them."], "at_300_k_microohm_cm": 181.0, "at_other_broadenings_microohm_cm": {"0.05 eV": 189.0, "0.2 eV": 179.0, "0.4 eV": 168.0}, "notes_on_the_results": {"cautions": ["In this cell, Bragg reflections are stronger than in most of our glasses, and such partial order can lower the resistivity.", "Among the checked alloys that were calculated at 100 to 200 µΩ cm, one constant did as well as this method (22%), so a small difference from another such alloy may not be real."]}}, "density_of_states": {"method": "Our sums over the same levels, in r²SCAN without spin, by our plane-wave PAW DFT code, each broadened by exp(−x²/s²) with s = 0.15 eV, and counting both spins.", "known_error": "It wasn't checked against measurements. A measured Sommerfeld coefficient is larger than the bare one, by the electrons' coupling to vibrations and spins.", "at_the_fermi_level_per_ev_and_atom": 0.99}, "run_times": ["r²SCAN ground state and Kubo–Greenwood sums in our DFT code (100 atoms): 374 s on 16 vCPUs (AMD EPYC)."]}